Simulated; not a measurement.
{"formula": "YSc2Hf", "space_group": "C2/m", "property": "plasma frequency and Fermi velocity", "method": {"name": "r²SCAN", "program": "The DFT code and BoltzTraP2 26.3.1", "known_error": "In our tests on 28 metals, its plasma frequencies missed the measured ones by 13% in the median and were mostly too high, most of all in the magnets Fe and FeSn, at 1.7 and 2.6 times the measured."}, "notes": ["BoltzTraP2 interpolated the bands from 2761 irreducible k-points. The sums over the Fermi surface are at 300 K, without spin–orbit coupling. The plasma frequency is Drude's, unscreened. All electrons are taken to have one mean free path λ, which isn't calculated. Correlations that make electrons heavier are left out.", "These are the figures of the magnetic order that is given, and can change much with that order."], "caution": "The crystal's structure or ground state is in some doubt; see the notes after the results.", "values": {"plasma_frequency_eV": 1.93, "rms_fermi_velocity_1e5_m_per_s": 1.99, "resistivity_times_mean_free_path_1e-16_ohm_m2": 28.3, "lowest_plasma_frequency_eV": 1.52, "highest_plasma_frequency_eV": 2.47, "resistivity_times_mean_free_path_along_best_axis_1e-16_ohm_m2": 18.1, "resistivity_times_mean_free_path_along_worst_axis_1e-16_ohm_m2": 42.4}, "structure": {"cell": {"a": 15.274, "b": 3.321, "c": 8.354, "beta": 95.26}, "sites": [["Y", "4i", 0.1417, 0, 0.4378], ["Sc", "4i", 0.2358, 0, 0.8325], ["Sc", "4i", 0.4573, 0, 0.254], ["Hf", "4i", 0.0904, 0, 0.0629]], "relaxed_in": "r²SCAN", "starting_structure": "a calculated one from the Alexandria database"}, "ground_state": {"method": "r²SCAN", "program": "dft", "energy_above_hull_meV_per_atom": 79, "magnetic_order": "antiferromagnetic", "kind_of_order_is_decided_in_this_method": false}, "notes_on_the_results": {"notes": ["The plasma frequency is 2.47 eV along b, 1.65 at 8° from a and 1.52 at 8° from the normal to the ab plane, with a root mean square of 1.93. On their own k-mesh, these sums have 0.95 states per eV and atom at the Fermi level.", "The resistivity times λ is 18.1 × 10⁻¹⁶ Ω m² along b, 36.7 at 3° from [10−1] and 42.4 at 25° from the normal to the ab plane, with a harmonic mean of 28.3.", "The remaining notes are on the crystal's structure and ground state.", "The magnetic order is undecided, since the lowest states are too close to rank with confidence. DFT often gives a metal weak moments that the real one lacks, so this one's may not be real."]}, "run_times": {"this_property": ["r²SCAN single point with band energies, 14 runs (16 atoms, 240 k-points, spin-polarised): from 81 s (bands at 56 k-points) to 3.3 min (bands at 320 k-points) on 16 vCPUs, summing to 36 min.", "BoltzTraP2, band interpolation and Boltzmann transport, 5 runs (16 atoms, 32 bands): from 5 s (56 irreducible k-points) to 46 s (2,761 irreducible k-points) on 4 vCPUs (AMD EPYC), summing to 73 s.", "Together these used 9.6 vCPU-hours."]}}